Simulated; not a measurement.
{"formula": "Ga2AlAsTe3", "space_group": "Cm", "property": "phonon spectrum", "method": {"name": "harmonic phonons by finite displacements in r²SCAN+rVV10", "program": "The DFT code for the forces and phonopy 4.13 for the dynamical matrices, with our own scripts for the force constants, their interpolation and the sums", "known_error": "In our tests of r²SCAN on insulators without moments, the highest optical frequency at Γ, without any longitudinal shift, was typically 1.3% from the measured one (91 crystals) and the entropy at 298 K 1.2% (62), with nine in ten within about 6 and 4%, but one soft polar mode was 30% too low. Those tests had phonopy's usual interpolation, and not this one, which hasn't been tested against measurement. It's least sure for the softest sound waves, which it can make too stiff or too soft, and so for the displacements, above all in layers, chains or molecules."}, "notes": ["The force constants are from frozen waves at 6 distinct wavevectors, on a superlattice that is at least 8 Å across.", "The LO–TO splitting is from Born charges and ε∞ found by perturbation theory with r²SCAN.", "The optical frequencies at Γ are without the shift of the longitudinal modes.", "On a superlattice under 10 Å across the displacements may be off by 5% or more, since it has few of the long waves on which they rest.", "The sums over the modes are given whether or not the crystal survives to each temperature, and leave out anharmonicity and thermal expansion.", "An instability between the calculated wavevectors could be missed, as could a weak one to a uniform strain.", "The Debye temperature is that of a Debye spectrum with the same mean frequency, and can lie far from the usual one, which rests on the sound waves.", "Wavevectors q are in the reciprocal axes of the conventional cell.", "The values leave out spin–orbit coupling."], "caution": "The crystal's structure or ground state is in some doubt; see the notes after the results.", "structure": {"cell": {"a": 13.682, "b": 4.105, "c": 7.17, "beta": 99.07}, "sites": [["Ga", "2a", 0, 0, 0], ["Ga", "2a", 0.2523, 0, 0.7583], ["Al", "2a", 0.4989, 0, 0.5317], ["As", "2a", 0.0681, 0, 0.7024], ["Te", "2a", 0.311, 0, 0.4396], ["Te", "2a", 0.5772, 0, 0.2088], ["Te", "2a", 0.8075, 0, 0.9878]], "relaxed_in": "r²SCAN+rVV10", "starting_structure": "a calculated one, made by putting other elements into a structure from the Materials Project or the Crystallography Open Database and relaxing it with the learned potential PET-OMat"}, "values": {"has_imaginary_modes": false, "highest_frequency_cm-1": 379, "optical_frequencies_at_gamma_cm-1": [37, 49, 57, 78, 82, 95, 120, 153, 160, 172, 181, 212, 224, 236, 246, 286, 317, 367], "highest_longitudinal_frequency_at_gamma_cm-1": 377, "frequencies_at_zone_boundary_cm-1": {"q = (1, 0, 0)": [32, 33, 38, 42, 44, 58, 74, 77, 87, 117, 149, 166, 172, 181, 211, 234, 244, 250, 291, 318, 379], "q = (1, 0, 1/2)": [32, 44, 49, 59, 69, 73, 75, 77, 90, 116, 139, 149, 172, 179, 209, 233, 243, 251, 292, 314, 366], "q = (0, 0, 1/2)": [34, 40, 41, 59, 62, 62, 76, 88, 103, 110, 137, 153, 172, 179, 213, 225, 239, 251, 295, 313, 363], "q = (1/2, 1/2, 1/2)": [41, 51, 65, 69, 74, 80, 85, 95, 98, 146, 150, 179, 184, 194, 207, 219, 234, 244, 280, 323, 348], "q = (1/2, 1/2, 0)": [59, 64, 71, 76, 77, 85, 93, 94, 105, 138, 144, 171, 182, 188, 207, 218, 233, 243, 278, 312, 343]}, "dispersion_cm-1": {"(ζ, 0, 0)": {"ζ = 0": [0, 0, 0, 37, 49, 57, 78, 83, 96, 121, 153, 162, 172, 181, 214, 226, 237, 250, 286, 317, 376], "ζ = 1/4*": [11, 13, 26, 36, 49, 56, 78, 79, 92, 123, 154, 161, 172, 181, 213, 227, 238, 250, 287, 317, 377], "ζ = 1/2*": [22, 23, 36, 46, 51, 52, 72, 78, 85, 124, 153, 162, 172, 181, 212, 231, 241, 250, 288, 317, 378], "ζ = 3/4*": [29, 31, 37, 44, 48, 60, 72, 77, 82, 121, 150, 165, 172, 181, 211, 233, 243, 250, 290, 318, 378], "ζ = 1": [32, 33, 38, 42, 44, 58, 74, 77, 87, 117, 149, 166, 172, 181, 211, 234, 244, 250, 291, 318, 379]}, "(0, ζ, 0)": {"ζ = 0": [0, 0, 0, 38, 49, 57, 78, 82, 95, 120, 153, 160, 177, 191, 212, 224, 236, 246, 286, 330, 367], "ζ = 1/4*": [34, 46, 57, 60, 69, 75, 87, 93, 111, 128, 149, 155, 181, 191, 209, 221, 233, 245, 280, 323, 354], "ζ = 1/2*": [57, 64, 68, 76, 83, 84, 91, 97, 104, 138, 145, 171, 182, 188, 207, 218, 233, 243, 278, 312, 343], "ζ = 3/4*": [44, 53, 61, 66, 68, 73, 80, 88, 108, 130, 143, 158, 180, 187, 207, 228, 241, 243, 282, 319, 359], "ζ = 1": [32, 33, 38, 42, 44, 58, 74, 77, 87, 117, 149, 166, 172, 181, 211, 234, 244, 250, 291, 318, 379]}, "(0, 0, ζ)": {"ζ = 0": [0, 0, 0, 37, 49, 57, 78, 82, 95, 120, 153, 160, 172, 181, 218, 224, 237, 250, 298, 317, 368], "ζ = 1/8*": [13, 13, 23, 37, 53, 58, 78, 80, 97, 119, 152, 159, 172, 180, 217, 224, 237, 250, 298, 317, 367], "ζ = 1/4*": [24, 25, 38, 42, 59, 64, 75, 78, 100, 116, 147, 157, 172, 180, 215, 225, 238, 250, 297, 315, 365], "ζ = 3/8*": [31, 35, 40, 54, 61, 64, 77, 81, 102, 112, 141, 154, 172, 179, 214, 225, 239, 251, 296, 314, 363], "ζ = 1/2": [34, 40, 41, 59, 62, 62, 76, 88, 103, 110, 137, 153, 172, 179, 213, 225, 239, 251, 295, 313, 363]}}, "density_of_states": {"bin_width_cm-1": 20, "percent_of_modes": [0, 3, 12, 15, 10, 4, 3, 8, 5, 7, 6, 7, 6, 1, 4, 3, 2, 3, 2]}, "mean_frequency_cm-1": 157, "mean_frequency_by_element_cm-1": {"Ga": 164, "Al": 283, "As": 173, "Te": 106}, "debye_temperature_of_the_mean_frequency_K": 302, "widest_gap_cm-1": 24, "branch_groups": [{"branches": 14, "range_cm-1": [0, 196], "kinetic_energy_percent": {"Te": 59, "Ga": 25, "As": 13}}, {"branches": 4, "range_cm-1": [205, 253], "kinetic_energy_percent": {"Ga": 61, "As": 22, "Te": 16}}, {"branches": 1, "range_cm-1": [277, 300], "kinetic_energy_percent": {"Al": 82}}, {"branches": 1, "range_cm-1": [312, 330], "kinetic_energy_percent": {"Al": 78, "As": 21}}, {"branches": 1, "range_cm-1": [343, 379], "kinetic_energy_percent": {"Al": 86}}], "zero_point_energy_meV_per_atom": 29.2, "vibrational_free_energy_meV_per_atom": {"50 K": 28, "100 K": 23, "200 K": 0, "298 K": -34, "600 K": -181, "1000 K": -435}, "vibrational_entropy_J_per_K_mol_atoms": {"50 K": 6.0, "100 K": 15.0, "200 K": 28.5, "298 K": 37.6, "600 K": 54.4, "1000 K": 67.1}, "isochoric_heat_capacity_J_per_K_mol_atoms": {"50 K": 9.4, "100 K": 16.5, "200 K": 21.9, "298 K": 23.5, "600 K": 24.6, "1000 K": 24.8}, "isochoric_specific_heat_at_298_K_J_per_g_K": 0.263, "mean_on_site_force_constant_N_per_m": {"Ga": 132, "Al": 140, "As": 161, "Te": 112}, "rms_displacement_along_one_axis_at_298_K_Å": {"Ga": 0.109, "Al": 0.105, "As": 0.097, "Te": 0.111}, "rms_displacement_along_one_axis_at_0_K_Å": {"Ga": 0.045, "Al": 0.054, "As": 0.042, "Te": 0.041}, "rms_displacement_by_axis_at_298_K_Å": {"Ga": {"a": 0.106, "b": 0.11, "c": 0.111}, "Al": {"a": 0.105, "b": 0.108, "c": 0.102}, "As": {"a": 0.096, "b": 0.098, "c": 0.098}, "Te": {"a": 0.105, "b": 0.121, "c": 0.106}}}, "ground_state": {"method": "r²SCAN+rVV10", "program": "dft", "energy_above_hull_meV_per_atom": 23, "magnetic_order": "none"}, "notes_on_the_results": {"notes": ["For the interpolation, each force constant, apart from the dipoles' part, which is summed by Ewald's method, is shared among its pair's periodic images, with weights that fall as the seventh power of their distance, and the shares are then adjusted to meet Born and Huang's conditions of rotational invariance and zero stress. That leaves the modes at the superlattice's own wavevectors as they were calculated.", "The zone's boundary is listed only where a wave doubles the cell. The softest mode there has 93% of its kinetic energy on Te, and moves the atoms mostly along b. Te moves furthest.", "The dispersion's lines are in the reciprocal axes of the conventional cell, and run from Γ up to the wave that doubles the primitive cell. A point with * is interpolated, which is least sure for the lowest branches, and can make a real mode imaginary, or an imaginary one real. At ζ = 0 the longitudinal modes have their shift for that direction. On a superlattice under 10 Å across, a low mode with * can be off by half or more, as one was in our test of HfVGe.", "The remaining notes are on the crystal's structure and ground state.", "In r²SCAN+rVV10, a gap as narrow as this crystal's is often half the real one, or less."]}, "run_times": {"this_property": ["r²SCAN+rVV10 single point, 113 runs: from 12 s (7 atoms, 288 k-points) to 47 s (14 atoms, 144 k-points) on 16 vCPUs, summing to 49 min.", "r²SCAN DFPT permittivity and Born charges with their ground state (7 atoms, 192 k-points, further k-points of its own for the field's response): 2.4 min on 16 vCPUs (AMD EPYC).", "phonopy, phonon spectrum and thermal properties from given force constants (7 atoms): 3 s on 4 vCPUs (AMD EPYC).", "phonopy, phonon spectrum and thermal properties from given force constants (7 atoms): 11 s on 1 vCPU (Intel Xeon).", "phonopy, phonon density of states from given force constants (7 atoms): 4 s on 1 vCPU (Intel Xeon).", "phonopy, phonon dispersion from given force constants (7 atoms): 1 s on 1 vCPU (Intel Xeon).", "Together these used 14 vCPU-hours."]}}